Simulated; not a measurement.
{"material": "LaScO₃/PbHfO₃ on PbHfO₃(001)", "family": "junctions of perovskite oxides", "design": {"substrate": "PbHfO3", "face": "001", "first": "LaScO3", "second": "PbHfO3"}, "junction": "LaScO₃/PbHfO₃ on PbHfO₃(001)", "structure": "perovskite", "substrate": "PbHfO₃", "face": "(001)", "method": {"program": "dft", "version": "0.2.0 for most permittivities and relaxations of superlattices", "settings": "PAW at 520 eV. Each layer is relaxed in r²SCAN as a strained bulk crystal. Its band edges are those of a dielectric-dependent hybrid, which is PBE0 with its share of exact exchange set once to the inverse of the layer's electronic permittivity in r²SCAN. r²SCAN adds the shifts from a finer k-mesh and from spin–orbit coupling. The potentials at the atoms of an r²SCAN superlattice line up the two layers, whose middles are held while the interfaces relax, and the barriers are the mean of its two interfaces'."}, "check_against_measurements": {"summary": "The barrier for holes was compared with five measured junctions (Schafranek et al., 2011; Treske et al., 2015; Baniecki et al., 2017; Kim et al., 2019; Hoffmann et al., 2026), which are too few for a verdict. Two of the five are photoemission values that their authors think 0.3 and 0.4 eV too small, and two more junctions were left out since laboratories disagree. Its mean error was 0.58 eV in a value, more than the measured values' mean size of 0.34 eV, and 0.43 eV in a change between two junctions, which beats predicting no change (0.73 eV) only through one of the five. Two barriers calculated as 1.1 eV were measured as 0.16 and 0.30 eV, and one calculated as −0.54 eV as 0.15 eV. HSE06, which hadn't been chosen beforehand, did better on the same five, with 0.37 eV in a value and 0.16 eV in a change. The barrier for electrons did worse than predicting no change, with a mean error of 1.2 eV on six junctions, whose values were derived from valence offsets and gaps, or from tunnelling fits that their authors call underestimates (Kim et al., 2017 and 2019; Cho et al., 2021). Alloys and the gaps are unchecked.", "properties": {"barrier for holes": {"bar": "missed, with too few cases, an error in a change of 0.43 eV, against a bar of 0.35 and 0.73 for predicting no change, and an error in a value of 0.58 eV, against a bar of 0.17", "least_change_taken_as_resolved": "0.75 eV"}}, "failed": {"barrier for electrons": "an error in a change of 0.83 eV, against a bar of 0.13 and 0.27 for predicting no change"}}, "warnings": "An alloy is one small ordered cell, the interfaces are undoped, and the atoms don't vibrate. Whether a layer could be grown, or would relax its strain, separate or take another structure, is untested. Each bulk layer keeps a centre of inversion, so a ferroelectric is calculated unpolarised. The superlattice's free planes can polarise. In five junctions with a titanate, barring their moves in the plane changed the r²SCAN line-up by up to 0.05 eV. Relaxed in the DFT code's r²SCAN, eleven alloys' lattice constants lay from 0.1% below to 0.8% above the interpolated ones, so an alloy's strains can be out by that much. Two B cations in equal amounts are in rock-salt order, whose gap may be far from a random alloy's. The layers share an AO plane at one interface and a BO₂ plane at the other, and the barriers are the mean of the two. Those planes leave no charge even where the cations' valences differ, so any electron gas is left out.", "definitions": "The barrier for electrons is the second layer's conduction edge less the first's, and that for holes is the first's valence edge less the second's. Of the four methods, the last is the result, and the only one that the check against measurements speaks of. The substrate only sets the lattice in the plane. Strain is positive under tension, against a lattice that in an alloy is interpolated linearly between calculated ones.", "barriers_from_the_first_layer_into_the_second_eV": {"r²SCAN": {"electrons": -0.834, "holes": -0.414}, "HSE06": {"electrons": -1.343, "holes": -0.664}, "dielectric-dependent hybrid": {"electrons": -1.417, "holes": -0.84}, "that hybrid with spin–orbit coupling": {"electrons": -1.793, "holes": -0.811}}, "calculated_alignment": "straddling (type I)", "layers": [{"material": "LaScO₃", "is_an_ordered_model_of_an_alloy": false, "strains_along_the_cell_vectors_in_the_plane_percent": [1.41, 1.41], "principal_strains_in_the_plane_percent": [1.41, 1.41], "strain_along_the_growth_percent": -1.21, "mean_bonds_A": {"Sc–O": 2.118}, "mean_B_O_B_angles_degrees": {"in the plane": 149.7, "across the plane": 145.7}, "electronic_permittivity_r2scan": 4.63, "share_of_exact_exchange": 0.216, "orbitals_of_the_edges_r2scan": {"valence": {"O 2p": 0.976, "La 5p": 0.006, "La 5d": 0.01}, "conduction": {"O 2p": 0.02, "Sc 3d": 0.629, "La 5d": 0.095, "La 4f": 0.255}}, "gap_eV": {"r²SCAN": 4.372, "HSE06": 5.703, "dielectric-dependent hybrid": 6.1, "that hybrid with spin–orbit coupling": 6.088}, "structure_before_relaxing_A": {"symbols": ["O", "O", "O", "O", "O", "O", "O", "O", "O", "O", "O", "O", "Sc", "Sc", "Sc", "Sc", "La", "La", "La", "La"], "cell": [[5.814, 0.0, 0.0], [0.0, 5.814, 0.0], [0.0, 0.0, 8.039042]], "positions": [[1.30815, 1.59885, -0.200993], [4.21515, 1.30815, 0.200993], [1.59885, 4.50585, -0.200993], [4.50585, 4.21515, 0.200993], [0.290675, 0.0, 2.009761], [2.616325, 2.907, 2.009761], [1.30815, 1.59885, 4.220514], [4.21515, 1.30815, 3.818528], [1.59885, 4.50585, 4.220514], [4.50585, 4.21515, 3.818528], [-0.290675, 0.0, 6.029282], [3.197675, 2.907, 6.029282], [0.0, 0.0, 0.0], [2.907, 2.907, 0.0], [0.0, 0.0, 4.019521], [2.907, 2.907, 4.019521], [2.907, 0.0, 2.009761], [0.0, 2.907, 2.009761], [2.907, 0.0, 6.029282], [0.0, 2.907, 6.029282]]}, "structure_after_relaxing_A": {"symbols": ["O", "O", "O", "O", "O", "O", "O", "O", "O", "O", "O", "O", "Sc", "Sc", "Sc", "Sc", "La", "La", "La", "La"], "cell": [[5.814, 0.0, 0.0], [0.0, 5.814, 0.0], [0.0, 0.0, 8.008581]], "positions": [[1.198601, 1.718396, 7.590051], [4.105601, 1.188604, 0.41853], [1.708399, 4.625396, 7.590051], [4.615399, 4.095604, 0.41853], [0.585265, 0.19568, 2.002145], [2.321735, 3.10268, 2.002145], [1.198601, 1.718396, 4.422821], [4.105601, 1.188604, 3.58576], [1.708399, 4.625396, 4.422821], [4.615399, 4.095604, 3.58576], [5.228735, -0.19568, 6.006436], [3.492265, 2.71132, 6.006436], [0.0, 0.0, 0.0], [2.907, 2.907, 0.0], [-0.0, 0.0, 4.004291], [2.907, 2.907, 4.004291], [2.95584, -0.242503, 2.002145], [-0.04884, 2.664497, 2.002145], [2.85816, 0.242503, 6.006436], [0.04884, 3.149503, 6.006436]]}}, {"material": "PbHfO₃", "is_an_ordered_model_of_an_alloy": false, "strains_along_the_cell_vectors_in_the_plane_percent": [0.0, 0.0], "principal_strains_in_the_plane_percent": [0.0, 0.0], "strain_along_the_growth_percent": -0.1, "mean_bonds_A": {"Hf–O": 2.089}, "mean_B_O_B_angles_degrees": {"in the plane": 159.4, "across the plane": 159.1}, "electronic_permittivity_r2scan": 5.77, "share_of_exact_exchange": 0.173, "orbitals_of_the_edges_r2scan": {"valence": {"O 2p": 0.765, "Pb 6s": 0.226}, "conduction": {"O 2s": 0.151, "O 2p": 0.065, "Hf 5s": 0.009, "Hf 6s": 0.007, "Hf 5d": 0.074, "Pb 6p": 0.692}}, "gap_eV": {"r²SCAN": 3.124, "HSE06": 3.696, "dielectric-dependent hybrid": 3.843, "that hybrid with spin–orbit coupling": 3.484}, "structure_before_relaxing_A": {"symbols": ["O", "O", "O", "O", "O", "O", "O", "O", "O", "O", "O", "O", "Hf", "Hf", "Hf", "Hf", "Pb", "Pb", "Pb", "Pb"], "cell": [[5.814, 0.0, 0.0], [0.0, 5.814, 0.0], [0.0, 0.0, 8.222]], "positions": [[1.30815, 1.59885, -0.205556], [4.21515, 1.30815, 0.205556], [1.59885, 4.50585, -0.205556], [4.50585, 4.21515, 0.205556], [0.290692, 0.0, 2.0555], [2.616308, 2.907, 2.0555], [1.30815, 1.59885, 4.316556], [4.21515, 1.30815, 3.905444], [1.59885, 4.50585, 4.316556], [4.50585, 4.21515, 3.905444], [-0.290692, 0.0, 6.1665], [3.197692, 2.907, 6.1665], [0.0, 0.0, 0.0], [2.907, 2.907, 0.0], [0.0, 0.0, 4.111], [2.907, 2.907, 4.111], [2.907, 0.0, 2.0555], [0.0, 2.907, 2.0555], [2.907, 0.0, 6.1665], [0.0, 2.907, 6.1665]]}, "structure_after_relaxing_A": {"symbols": ["O", "O", "O", "O", "O", "O", "O", "O", "O", "O", "O", "O", "Hf", "Hf", "Hf", "Hf", "Pb", "Pb", "Pb", "Pb"], "cell": [[5.814, 0.0, 0.0], [0.0, 5.814, 0.0], [0.0, 0.0, 8.213996]], "positions": [[1.283316, 1.622323, 7.927614], [4.190316, 1.284677, 0.286381], [1.623684, 4.529323, 7.927614], [4.530684, 4.191677, 0.286381], [0.377226, 0.03562, 2.053499], [2.529774, 2.94262, 2.053499], [1.283316, 1.622323, 4.393379], [4.190316, 1.284677, 3.820616], [1.623684, 4.529323, 4.393379], [4.530684, 4.191677, 3.820616], [5.436774, -0.03562, 6.160497], [3.284226, 2.87138, 6.160497], [0.0, -0.0, 0.0], [2.907, 2.907, 0.0], [0.0, -0.0, 4.106998], [2.907, 2.907, 4.106998], [2.946276, -0.061024, 2.053499], [-0.039276, 2.845976, 2.053499], [2.867724, 0.061024, 6.160497], [0.039276, 2.968024, 6.160497]]}}], "superlattice": {"thicknesses_A": {"LaScO₃": 22.0, "PbHfO₃": 26.7}, "atoms_held": [1, 3, 6, 8, 11, 14, 17, 20, 23, 26, 29, 31, 34, 36, 39, 42, 45, 48, 51, 53, 56, 59, 63, 66, 70, 73, 76, 79, 82, 85, 89, 92, 95, 98, 102, 105, 108, 111, 115, 118], "structure_before_relaxing_A": {"symbols": ["O", "O", "O", "O", "O", "O", "O", "O", "O", "O", "O", "O", "O", "O", "O", "O", "O", "O", "O", "O", "O", "O", "O", "O", "O", "O", "O", "O", "O", "O", "O", "O", "O", "Sc", "Sc", "Sc", "Sc", "Sc", "Sc", "Sc", "Sc", "Sc", "Sc", "Sc", "La", "La", "La", "La", "La", "La", "La", "La", "La", "La", "La", "O", "O", "O", "O", "O", "O", "O", "O", "O", "O", "O", "O", "O", "O", "O", "O", "O", "O", "O", "O", "O", "O", "O", "O", "O", "O", "O", "O", "O", "O", "O", "O", "O", "O", "O", "O", "O", "O", "O", "Hf", "Hf", "Hf", "Hf", "Hf", "Hf", "Hf", "Hf", "Hf", "Hf", "Hf", "Hf", "Hf", "Pb", "Pb", "Pb", "Pb", "Pb", "Pb", "Pb", "Pb", "Pb", "Pb", "Pb", "Pb", "Pb"], "cell": [[5.814, 0.0, 0.0], [0.0, 5.814, 0.0], [0.0, 0.0, 48.719085]], "positions": [[1.198601, 1.718396, 48.300555], [1.198601, 1.718396, 7.590051], [1.198601, 1.718396, 15.598632], [4.105601, 1.188604, 8.427111], [4.105601, 1.188604, 16.435692], [1.708399, 4.625396, 48.300555], [1.708399, 4.625396, 7.590051], [1.708399, 4.625396, 15.598632], [4.615399, 4.095604, 8.427111], [4.615399, 4.095604, 16.435692], [0.585265, 0.19568, 2.002145], [0.585265, 0.19568, 10.010726], [0.585265, 0.19568, 18.019307], [2.321735, 3.10268, 2.002145], [2.321735, 3.10268, 10.010726], [2.321735, 3.10268, 18.019307], [1.198601, 1.718396, 4.422821], [1.198601, 1.718396, 12.431402], [1.198601, 1.718396, 20.439983], [4.105601, 1.188604, 3.58576], [4.105601, 1.188604, 11.594341], [4.105601, 1.188604, 19.602922], [1.708399, 4.625396, 4.422821], [1.708399, 4.625396, 12.431402], [1.708399, 4.625396, 20.439983], [4.615399, 4.095604, 3.58576], [4.615399, 4.095604, 11.594341], [4.615399, 4.095604, 19.602922], [5.228735, 5.61832, 6.006436], [5.228735, 5.61832, 14.015017], [3.492265, 2.71132, 6.006436], [3.492265, 2.71132, 14.015017], [3.492265, 2.71132, 22.023598], [0.0, 0.0, -0.0], [0.0, 0.0, 8.008581], [0.0, 0.0, 16.017162], [2.907, 2.907, 8.008581], [2.907, 2.907, 16.017162], [0.0, 0.0, 4.004291], [0.0, 0.0, 12.012872], [0.0, 0.0, 20.021453], [2.907, 2.907, 4.004291], [2.907, 2.907, 12.012872], [2.907, 2.907, 20.021453], [2.95584, 5.571497, 2.002145], [2.95584, 5.571497, 10.010726], [2.95584, 5.571497, 18.019307], [5.76516, 2.664497, 2.002145], [5.76516, 2.664497, 10.010726], [5.76516, 2.664497, 18.019307], [2.85816, 0.242503, 6.006436], [2.85816, 0.242503, 14.015017], [0.04884, 3.149503, 6.006436], [0.04884, 3.149503, 14.015017], [0.04884, 3.149503, 22.023598], [1.283316, 1.622323, 23.790715], [1.283316, 1.622323, 32.004711], [1.283316, 1.622323, 40.218707], [4.190316, 1.284677, 24.363478], [4.190316, 1.284677, 32.577474], [4.190316, 1.284677, 40.79147], [4.190316, 1.284677, 0.286381], [1.623684, 4.529323, 23.790715], [1.623684, 4.529323, 32.004711], [1.623684, 4.529323, 40.218707], [4.530684, 4.191677, 24.363478], [4.530684, 4.191677, 32.577474], [4.530684, 4.191677, 40.79147], [4.530684, 4.191677, 0.286381], [0.377226, 0.03562, 26.130596], [0.377226, 0.03562, 34.344592], [0.377226, 0.03562, 42.558588], [2.529774, 2.94262, 26.130596], [2.529774, 2.94262, 34.344592], [2.529774, 2.94262, 42.558588], [1.283316, 1.622323, 28.470476], [1.283316, 1.622323, 36.684472], [1.283316, 1.622323, 44.898468], [4.190316, 1.284677, 27.897713], [4.190316, 1.284677, 36.111709], [4.190316, 1.284677, 44.325705], [1.623684, 4.529323, 28.470476], [1.623684, 4.529323, 36.684472], [1.623684, 4.529323, 44.898468], [4.530684, 4.191677, 27.897713], [4.530684, 4.191677, 36.111709], [4.530684, 4.191677, 44.325705], [5.436774, 5.77838, 22.023598], [5.436774, 5.77838, 30.237594], [5.436774, 5.77838, 38.45159], [5.436774, 5.77838, 46.665586], [3.284226, 2.87138, 30.237594], [3.284226, 2.87138, 38.45159], [3.284226, 2.87138, 46.665586], [0.0, 0.0, 24.077097], [0.0, 0.0, 32.291093], [0.0, 0.0, 40.505089], [2.907, 2.907, 24.077097], [2.907, 2.907, 32.291093], [2.907, 2.907, 40.505089], [2.907, 2.907, 0.0], [0.0, 0.0, 28.184095], [0.0, 0.0, 36.398091], [0.0, 0.0, 44.612087], [2.907, 2.907, 28.184095], [2.907, 2.907, 36.398091], [2.907, 2.907, 44.612087], [2.946276, 5.752976, 26.130596], [2.946276, 5.752976, 34.344592], [2.946276, 5.752976, 42.558588], [5.774724, 2.845976, 26.130596], [5.774724, 2.845976, 34.344592], [5.774724, 2.845976, 42.558588], [2.867724, 0.061024, 22.023598], [2.867724, 0.061024, 30.237594], [2.867724, 0.061024, 38.45159], [2.867724, 0.061024, 46.665586], [0.039276, 2.968024, 30.237594], [0.039276, 2.968024, 38.45159], [0.039276, 2.968024, 46.665586]]}, "structure_after_relaxing_A": {"symbols": ["O", "O", "O", "O", "O", "O", "O", "O", "O", "O", "O", "O", "O", "O", "O", "O", "O", "O", "O", "O", "O", "O", "O", "O", "O", "O", "O", "O", "O", "O", "O", "O", "O", "Sc", "Sc", "Sc", "Sc", "Sc", "Sc", "Sc", "Sc", "Sc", "Sc", "Sc", "La", "La", "La", "La", "La", "La", "La", "La", "La", "La", "La", "O", "O", "O", "O", "O", "O", "O", "O", "O", "O", "O", "O", "O", "O", "O", "O", "O", "O", "O", "O", "O", "O", "O", "O", "O", "O", "O", "O", "O", "O", "O", "O", "O", "O", "O", "O", "O", "O", "O", "Hf", "Hf", "Hf", "Hf", "Hf", "Hf", "Hf", "Hf", "Hf", "Hf", "Hf", "Hf", "Hf", "Pb", "Pb", "Pb", "Pb", "Pb", "Pb", "Pb", "Pb", "Pb", "Pb", "Pb", "Pb", "Pb"], "cell": [[5.814, 0.0, 0.0], [0.0, 5.814, 0.0], [0.0, 0.0, 48.719085]], "positions": [[1.201516, 1.751442, 48.53674], [1.198601, 1.718396, 7.590051], [1.194021, 1.720792, 15.594499], [4.105601, 1.188604, 8.427111], [4.095342, 1.179872, 16.426078], [1.758669, 4.65535, 48.536416], [1.708399, 4.625396, 7.590051], [1.708054, 4.626982, 15.60242], [4.615399, 4.095604, 8.427111], [4.612337, 4.097188, 16.437839], [0.545917, 0.179731, 2.023231], [0.585265, 0.19568, 10.010726], [0.573764, 0.19756, 18.010488], [2.364521, 3.075738, 2.013125], [2.321735, 3.10268, 10.010726], [2.338431, 3.091398, 18.009705], [1.193656, 1.72869, 4.413581], [1.198601, 1.718396, 12.431402], [1.10494, 1.790137, 20.354032], [4.10222, 1.190401, 3.609848], [4.105601, 1.188604, 11.594341], [4.095021, 1.197418, 19.594273], [1.72088, 4.634917, 4.409775], [1.708399, 4.625396, 12.431402], [1.65905, 4.588055, 20.344541], [4.621519, 4.088192, 3.617012], [4.615399, 4.095604, 11.594341], [4.605477, 4.094857, 19.646732], [5.229769, 5.617103, 6.014727], [5.228735, 5.61832, 14.015017], [3.491393, 2.710221, 6.015272], [3.492265, 2.71132, 14.015017], [3.422353, 2.871373, 22.056763], [0.016197, -0.060146, -0.001585], [0.0, 0.0, 8.008581], [-0.006818, 0.004047, 16.013758], [2.907, 2.907, 8.008581], [2.909333, 2.901168, 16.013812], [-0.009595, -0.00311, 4.0128], [0.0, 0.0, 12.012872], [-0.002108, 0.013512, 20.002644], [2.920533, 2.911661, 4.026812], [2.907, 2.907, 12.012872], [2.879481, 2.872998, 20.013068], [2.930498, 5.590116, 2.01711], [2.95584, 5.571497, 10.010726], [2.944672, 5.555865, 18.013854], [5.775392, 2.65405, 2.019345], [5.76516, 2.664497, 10.010726], [5.770763, 2.675348, 18.028779], [2.860064, 0.242261, 6.011522], [2.85816, 0.242503, 14.015017], [0.048583, 3.149225, 6.009907], [0.04884, 3.149503, 14.015017], [0.013041, 3.157071, 21.960091], [1.237914, 1.658883, 23.690205], [1.283316, 1.622323, 32.004711], [1.282943, 1.63725, 40.216797], [4.173983, 1.281217, 24.354215], [4.190316, 1.284677, 32.577474], [4.233537, 1.339163, 40.787351], [4.172389, 1.314796, 0.460762], [1.525899, 4.450924, 23.716717], [1.623684, 4.529323, 32.004711], [1.626066, 4.546189, 40.218458], [4.539726, 4.16815, 24.319411], [4.530684, 4.191677, 32.577474], [4.48808, 4.244515, 40.781844], [4.517689, 4.18379, 0.476697], [0.311385, -0.129959, 26.124436], [0.377226, 0.03562, 34.344592], [0.378617, 0.126506, 42.550755], [2.587907, 2.775465, 26.125785], [2.529774, 2.94262, 34.344592], [2.531402, 3.02837, 42.548107], [1.358575, 1.542153, 28.482653], [1.283316, 1.622323, 36.684472], [1.309294, 1.621493, 44.836914], [4.201722, 1.286655, 27.93381], [4.190316, 1.284677, 36.111709], [4.296182, 1.403931, 44.308098], [1.546649, 4.449062, 28.480962], [1.623684, 4.529323, 36.684472], [1.615818, 4.537568, 44.841498], [4.509191, 4.203475, 27.932158], [4.530684, 4.191677, 36.111709], [4.428258, 4.303889, 44.317004], [5.383683, 5.638221, 22.056923], [5.431854, 5.72424, 30.240353], [5.436774, 5.77838, 38.45159], [5.522059, 6.000242, 46.657064], [3.288983, 2.810017, 30.239587], [3.284226, 2.87138, 38.45159], [3.198256, 3.046568, 46.668277], [-0.006971, 0.072572, 24.059495], [0.0, 0.0, 32.291093], [-0.006611, -0.013162, 40.500365], [2.898488, 2.945778, 24.050726], [2.907, 2.907, 32.291093], [2.912244, 2.897185, 40.496062], [2.902354, 2.871604, -0.013691], [0.008973, 0.04301, 28.196207], [0.0, 0.0, 36.398091], [-0.01086, -0.054332, 44.605709], [2.900925, 2.953098, 28.192222], [2.907, 2.907, 36.398091], [2.91284, 2.865803, 44.583368], [2.985664, 6.038862, 26.156614], [2.946276, 5.752976, 34.344592], [2.92623, 5.609607, 42.555597], [5.757719, 3.144581, 26.12275], [5.774724, 2.845976, 34.344592], [5.781727, 2.683528, 42.554311], [2.862333, 0.097697, 21.912424], [2.876571, 0.166746, 30.239219], [2.867724, 0.061024, 38.45159], [2.832983, -0.224877, 46.643532], [0.036556, 3.066618, 30.24013], [0.039276, 2.968024, 38.45159], [0.050688, 2.603545, 46.643479]]}}, "run_times": ["r²SCAN relaxation of a strained layer in the DFT code, 4 runs (20 atoms): 27 to 121 s each on 16 vCPUs (AMD EPYC).", "r²SCAN bands and permittivity of a strained layer in the DFT code, 2 runs (20 atoms): 128 to 174 s each on 16 vCPUs (Intel Xeon).", "r²SCAN, HSE06, dielectric-dependent hybrid and spin–orbit levels of a strained layer in the DFT code, 2 runs (20 atoms): 133 to 195 s each on 16 vCPUs (AMD EPYC).", "r²SCAN relaxation of the superlattice (120 atoms): 749 s on 16 vCPUs (Intel Xeon)."]}